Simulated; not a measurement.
{"formula": "RbSb4F13", "space_group": "I4/m", "property": "phonon spectrum", "method": {"name": "harmonic phonons by finite displacements in r²SCAN+rVV10", "program": "Our DFT code for the forces and phonopy 4.13 for the interpolation, with our own scripts for the force constants and sums", "known_error": "In our tests of r²SCAN, 11 of 136 crystals with a measured structure had an imaginary mode, and in 7 crystals whose lowest mode was at 20i to 73i cm⁻¹, VASP's lay within 9 cm⁻¹ of it."}, "notes": ["The force constants are from frozen waves at 4 distinct wavevectors, on a superlattice that is at least 11 Å across.", "The LO–TO splitting is from Born charges and ε∞ found by perturbation theory in our DFT code with r²SCAN.", "The zone's boundary is listed only where a wave doubles the cell.", "The dispersion's lines are in the reciprocal axes of the conventional cell, and run from Γ up to the wave that doubles the primitive cell. A point with * is interpolated, which is least sure for the lowest branches, and can make a real mode imaginary. At ζ = 0 the longitudinal modes have their shift for that direction.", "A negative frequency is an imaginary one.", "Wavevectors q are in the reciprocal axes of the conventional cell. After ≡ comes the shortest equivalent one.", "The values leave out spin–orbit coupling.", "The remaining notes are on the crystal's structure and ground state.", "The gap of a halide in r²SCAN+rVV10 is typically 25 to 35% too narrow, by our tests."], "caution": "Some of these results are doubtful; see the notes after them.", "values": {"has_imaginary_modes": true, "most_imaginary_frequency_cm-1": -122, "most_imaginary_at": "Γ", "highest_frequency_cm-1": 612, "optical_frequencies_at_gamma_cm-1": [-122, -122, -27, -24, -24, 10, 64, 65, 65, 75, 101, 108, 108, 108, 123, 124, 125, 125, 126, 138, 138, 140, 157, 157, 185, 200, 206, 222, 224, 240, 240, 244, 248, 248, 277, 277, 279, 295, 301, 486, 490, 490, 499, 526, 540, 544, 544, 569, 581, 581, 609], "frequencies_at_zone_boundary_cm-1": {"q = (1/2, 0, 1/2)": [-120, -106, -26, -22, 26, 35, 42, 55, 55, 62, 69, 79, 93, 95, 96, 97, 106, 112, 128, 128, 130, 133, 140, 145, 149, 153, 160, 186, 195, 215, 221, 225, 239, 248, 249, 254, 255, 275, 279, 293, 294, 299, 481, 483, 490, 500, 540, 549, 555, 567, 568, 582, 596, 596], "q = (1/2, 1/2, 0)": [-118, -66, -40, -29, -22, -18, 30, 53, 61, 62, 70, 73, 93, 95, 97, 100, 100, 115, 118, 123, 125, 128, 129, 145, 148, 151, 154, 191, 205, 211, 220, 232, 239, 240, 240, 253, 276, 277, 283, 285, 294, 306, 480, 493, 498, 527, 528, 533, 544, 549, 573, 581, 602, 612], "q = (0, 0, 1) ≡ (1, 0, 0)": [-111, -111, -39, -5, -5, 50, 50, 53, 57, 70, 70, 82, 83, 87, 91, 91, 100, 104, 117, 117, 122, 124, 131, 131, 160, 160, 160, 185, 186, 221, 228, 238, 238, 244, 254, 254, 254, 286, 286, 291, 291, 301, 490, 490, 498, 518, 530, 533, 533, 556, 573, 591, 605, 605]}, "dispersion_cm-1": {"(ζ, 0, 0)": {"ζ = 0": [-122, -73, -27, -24, -24, 0, 0, 0, 10, 64, 65, 75, 75, 101, 107, 107, 108, 123, 124, 125, 126, 136, 138, 138, 140, 157, 165, 185, 200, 206, 222, 224, 240, 243, 248, 248, 270, 277, 279, 289, 295, 301, 486, 490, 499, 526, 527, 540, 544, 544, 569, 581, 607, 609], "ζ = 1/2*": [-118, -81, -41, -19, -15, -9, 31, 41, 44, 60, 72, 75, 92, 97, 100, 101, 106, 112, 117, 122, 123, 132, 133, 136, 144, 155, 158, 188, 200, 211, 223, 235, 238, 246, 247, 248, 267, 280, 283, 288, 294, 303, 487, 490, 498, 524, 527, 535, 539, 551, 572, 584, 606, 608], "ζ = 1": [-111, -111, -39, -5, -5, 50, 50, 53, 57, 70, 70, 82, 83, 87, 91, 91, 100, 104, 117, 117, 122, 124, 131, 131, 160, 160, 160, 185, 186, 221, 228, 238, 238, 244, 254, 254, 254, 286, 286, 291, 291, 301, 490, 490, 498, 518, 530, 533, 533, 556, 573, 591, 605, 605]}, "(ζ, ζ, 0)": {"ζ = 0": [-122, -73, -27, -24, -24, 0, 0, 0, 10, 64, 65, 75, 75, 101, 107, 107, 108, 123, 124, 125, 126, 136, 138, 138, 140, 157, 165, 185, 200, 206, 222, 224, 240, 243, 248, 248, 270, 277, 279, 289, 295, 301, 486, 490, 499, 526, 527, 540, 544, 544, 569, 581, 607, 609], "ζ = 1/4*": [-120, -70, -37, -24, -23, -18, 27, 35, 37, 59, 73, 75, 85, 96, 104, 106, 110, 112, 119, 124, 128, 131, 135, 144, 146, 148, 160, 189, 203, 208, 222, 227, 240, 240, 244, 251, 272, 278, 281, 286, 295, 304, 483, 492, 498, 526, 528, 535, 544, 547, 571, 581, 604, 611], "ζ = 1/2": [-118, -66, -40, -29, -22, -18, 30, 53, 61, 62, 70, 73, 93, 95, 97, 100, 100, 115, 118, 123, 125, 128, 129, 145, 148, 151, 154, 191, 205, 211, 220, 232, 239, 240, 240, 253, 276, 277, 283, 285, 294, 306, 480, 493, 498, 527, 528, 533, 544, 549, 573, 581, 602, 612]}, "(0, 0, ζ)": {"ζ = 0": [-122, -122, -27, -24, -24, 0, 0, 0, 10, 64, 65, 65, 85, 101, 107, 107, 108, 123, 124, 125, 125, 126, 138, 138, 157, 157, 161, 185, 200, 222, 224, 232, 240, 240, 243, 248, 248, 277, 277, 279, 295, 301, 486, 490, 490, 499, 526, 544, 544, 569, 581, 581, 591, 609], "ζ = 1/6*": [-122, -122, -35, -35, -20, 18, 25, 30, 30, 62, 70, 70, 84, 103, 106, 108, 108, 120, 122, 122, 129, 129, 140, 140, 157, 157, 162, 185, 198, 221, 222, 233, 239, 239, 245, 250, 250, 277, 277, 282, 295, 300, 484, 488, 488, 499, 530, 546, 546, 567, 581, 581, 591, 607], "ζ = 1/2*": [-121, -121, -26, -26, 38, 43, 46, 53, 53, 63, 71, 83, 83, 95, 95, 103, 104, 114, 114, 116, 134, 139, 144, 144, 158, 158, 159, 185, 189, 221, 224, 230, 239, 239, 250, 253, 253, 280, 280, 292, 294, 295, 483, 483, 485, 501, 542, 549, 549, 560, 588, 588, 588, 592], "ζ = 1": [-111, -111, -39, -5, -5, 50, 50, 53, 57, 70, 70, 82, 83, 87, 91, 91, 100, 104, 117, 117, 122, 124, 131, 131, 160, 160, 160, 185, 186, 221, 228, 238, 238, 244, 254, 254, 254, 286, 286, 291, 291, 301, 490, 490, 498, 518, 530, 533, 533, 556, 573, 591, 605, 605]}}, "density_of_states": {"bin_width_cm-1": 40, "percent_of_modes": [4, 9, 13, 15, 4, 8, 10, 7, 0, 0, 0, 0, 7, 7, 6, 2], "percent_imaginary": 8.7}, "mean_frequency_cm-1": null, "zero_point_energy_meV_per_atom": null, "vibrational_entropy_J_per_K_mol_atoms": null, "isochoric_heat_capacity_J_per_K_mol_atoms": null}, "structure": {"cell": {"a": 9.95, "c": 5.753}, "sites": [["Rb", "2a", 0, 0, 0], ["Sb", "8h", 0.2233, 0.4976, 0], ["F", "2b", 0, 0, 0.5], ["F", "8h", 0.0654, 0.6178, 0], ["F", "16i", 0.1151, 0.2087, 0.2596]], "relaxed_in": "r²SCAN+rVV10", "starting_structure": "a calculated one from the Materials Cloud three-dimensional crystals database, as copied in the data set Massive Atomic Diversity"}, "ground_state": {"method": "r²SCAN+rVV10", "program": "our DFT code", "energy_above_hull_meV_per_atom": 71, "magnetic_order": "none"}, "notes_on_the_results": {"notes": ["There are imaginary modes at 4 of the 4 wavevectors that were calculated. The lowest calculated mode is 122i cm⁻¹ at Γ. It has 71% of its kinetic energy on F and 27% on Sb, and moves the atoms mostly perpendicular to c. F moves furthest. So the crystal would distort at 0 K, unless zero-point motion prevents it. Heat can make such a structure stable, which harmonic phonons can't show.", "The optical frequencies at Γ are without the shift of the longitudinal modes, which takes none above the highest.", "The sums over the modes don't count as values, since they need every mode to be real. With every imaginary mode, which is 8.7% of all, taken as a real one of the same size, the sums over the zone give a mean frequency of 236 cm⁻¹, a zero-point energy of 43.9 meV per atom, and at 298 K an entropy of 32.5 and a heat capacity of 21.6 J/(K·mol of atoms). The lowest gap in the spectrum runs from 165 to 185 cm⁻¹.", "The remaining notes are on the crystal's structure and ground state.", "The crystal lies 71 meV per atom above another structure of this formula, one built by analogy with a form of KSb₄F₁₃, in space group I-4."]}, "run_times": {"this_property": ["Our DFT code, r²SCAN+rVV10 single point, 19 runs (18 atoms, 32 k-points): 13 to 24 s each on 4 vCPUs, summing to 5.6 min.", "Our DFT code, r²SCAN+rVV10 single point, 54 runs (36 atoms, 16 k-points): 9 to 16 s each on 16 vCPUs (AMD EPYC), summing to 11 min.", "Our DFT code, r²SCAN DFPT permittivity and Born charges with their ground state (18 atoms, 32 k-points, further k-points of its own for the field's response): 12 s on 4 vCPUs (AMD EPYC 9R45).", "phonopy, phonon spectrum and thermal properties from given force constants (18 atoms): 8 s on 4 vCPUs (AMD EPYC).", "phonopy, phonon density of states from given force constants (18 atoms): 4 s on 4 vCPUs (AMD EPYC).", "phonopy, phonon dispersion from given force constants (18 atoms): 2 s on 4 vCPUs (AMD EPYC).", "Together these used 3.4 vCPU-hours."]}}